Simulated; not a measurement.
{"subject": "A step of wet etching: the Ge–Ge bond of Ge(OH)₂–Ge on an edge of a ten-atom cage cut from germanium and capped with H, as on a (100) face, attacked in water by HO₂⁻, as an oxidant, with 3 further water molecules", "context": "The cluster is a free molecule that stands for one site of germanium, with no lattice to hold it. The etchant is met in the SC-1 clean. Clusters and etchants are crossed systematically, so this needn't be a workable etch, and one step's rate isn't a film's etch rate.", "cluster_smiles": "[OH][Ge:1]1([OH])[GeH]2[GeH2][GeH]3[GeH2][GeH]([GeH2]2)[GeH2][GeH:2]1[GeH2]3", "etchant_smiles": "[O-:3][OH:4]", "numbered_atoms": "1 is the centre, 2 leaves it, and 3 or an atom like it attacks, and parts from 4. Protons on N, O, S and halogens are free to move, so the names are of the starting forms.", "total_charge": -1, "method": {"search": "A learned potential (OrbMol-v2), with a correction for the solvent that we fitted to DFT, searched at random for the complexes, intermediates and saddles, with protons passing directly or by way of the other molecules. It kept only paths on which the named etchant breaks the named bond, though a water may bind the centre too, and which leave the cluster's other bonds whole. So an attack by another of the molecules, on another bond or on a capping group may be faster. Most of that search ran on a quicker network that we taught to copy the potential, which then refined the lowest. All structures are closed shells, so no path by way of radicals, or of the solid's own electrons and holes, was searched.", "structures_and_vibrations": "B3LYP-D4 in PySCF, in a C-PCM continuum of water with SMD's radii (but at least 2 Å for metals), then converged the lowest candidates, followed each saddle downhill to both its ends by relaxations in short steps, and gave the vibrations, by differences of its forces. Its basis is def2-SVP on H to F, and def2-TZVP on heavier atoms without the main groups' f functions, with diffuse functions on N, chalcogens and halogens. Every structure, vibration and energy here is from DFT or beyond. ", "energies": "Final energies are single points by PySCF, in the def2-TZVPD basis with density fitting, in SMD's continuum of water at 25 °C, with SMD18's radii for Br and I and at least 2 Å for each metal. Elements past Kr have def2's scalar-relativistic core potentials, and there is no other relativity, no spin–orbit coupling and no counterpoise correction. The second continuum is C-PCM, with 1.2 times the van der Waals radii (1.32 Å for H, and at least 2.4 Å for metals) and no surface tensions. The values in a vacuum are on the same structures. There most ions with two or more negative charges don't bind their last electrons, which only the basis holds in.", "charges_and_bond_orders": "Charges, Wiberg's bond orders (both in intrinsic atomic orbitals) and frontier levels are ωB97M-V's in SMD. Atoms are numbered by their lines in that point's own structure, and angles are in degrees.", "free_energies": "A free energy adds to each method's energy the zero-point and thermal terms of a rigid rotor and harmonic oscillator, with Grimme's free-rotor entropy for soft modes, at 1 mol/L. Each state is the lowest arrangement that was found for it, with no symmetry number or entropy of conformers, so values are for one bond. Changes of conformer and of hydrogen bonds, the moves of protons away from an intermediate's centre or within the reactants' and products' complexes, and a metal's uptake of water are all taken to be fast.", "barriers_and_rates": "The barrier is the largest rise in free energy along the path, from the separate reactants, their complex, or any intermediate that is reached before that rise's top. B3LYP-D4, with estimated thermal terms, judges which minima off the path are so reached. But where such a minimum seemed deep enough to raise the barrier, and its way in lay within about 30 kJ/mol of that top, ωB97M-V at 25 °C settles it for all methods. Every method's barrier is along the path that is lowest by ωB97M-V, which needn't be its own lowest. Rates are Eyring's, with no tunnelling or recrossing. The continuum is that of pure water at 25 °C at every temperature, which is a rough stand-in for a hot or concentrated bath, and its own entropy is counted in the energy. Bringing molecules together costs a gas's entropy here, so a barrier from the separate reactants probably grows too fast with temperature, by roughly 15 kJ/mol in 100 K, and these rates give no reliable activation energy."}, "known_errors": "These calculations missed their check against measurements, in every method. On 31 measured rates of molecules in water, ωB97M-V's barriers are 13 kJ/mol (17%) off on average, which is over a hundredfold in rate. It orders 49 of 53 clearly different pairs of molecules' rates rightly, but its differences are about as far off as the measured ones are large. Against 19 etch rates of Si, Ge and their compounds, each taken as one site's barrier, it's 27 kJ/mol (30%) off, and orders only 16 of 21 clear pairs rightly, so it doesn't predict selectivities. Its 22 activation energies are 30 kJ/mol (51%) too low on average. No molecule tested an oxidation, fluoride's attack on Si, or any bond of Si or Ge but Si–O, and nothing tested HfO₂, ZrO₂, a low-k film or any III–V compound but AlN. For bonds of Ge, ωB97M-V rightly makes SiGe slower than Si in TMAH, but with a barrier 40 kJ/mol (46%) too high. That of Ge in H₂O₂ is 57 (83%) too high, which wrongly makes it slower than Si there, though it really etches far faster. In our oxidations by peroxides, ωB97M-V is on average 14 kJ/mol (about 12% of the barrier) above CCSD(T) at 100 highest saddles whose O–O is over 1.7 Å, by up to 49, but on average level with it at 292 shorter ones. So a barrier with a long O–O is probably too high, and its choice between two mechanisms with unlike O–O lengths is unreliable. The products' complex is the lowest oxidised form that was found, which may lie further steps beyond the last saddle. In our own tests, three new searches in place of the one, with an earlier and less thorough way of following them up, moved 102 barriers by 4 kJ/mol (6%) on average, 13 of them by over 10, and by at most 26. Converging and vibrating the structures again in a triple-zeta basis on every atom moved 21 smaller cases' barriers by 1.2 kJ/mol (1.4%) on average, and by at most 4. The forces leave out the grid's response. Adding it, on a finer grid, moved 34 structures' free energies by 0.3 kJ/mol on average (0.4% of a typical barrier), and by at most 3.", "separate_reactants": {"about": "The zero of every level is the cluster alone at 1 mol/L, and the etchant together with its waters at 1 mol/L, each in the continuum. The etchant's waters are arranged as in a further search, for forms with fewer hydrogen bonds, whose softer vibrations lower the free energy. ", "cluster": {"centre": "Ge2", "centre's_charge": 0.94, "centre's_neighbours": [{"atoms": "Ge2–Ge11", "group": "GeH(Ge)(Ge), which leaves", "length_ang": 2.446, "bond_order": 0.92, "charge": -0.0}, {"atoms": "Ge2–O1", "group": "OH", "length_ang": 1.838, "bond_order": 0.74, "charge": -0.89, "hydrogen_bonds_accepted": 0, "angle_from_the_leaving_atom": 111}, {"atoms": "Ge2–O3", "group": "OH", "length_ang": 1.838, "bond_order": 0.74, "charge": -0.89, "hydrogen_bonds_accepted": 0, "angle_from_the_leaving_atom": 111}, {"atoms": "Ge2–Ge4", "group": "GeH(Ge)(Ge)", "length_ang": 2.438, "bond_order": 0.95, "charge": 0.03, "angle_from_the_leaving_atom": 116}], "highest_filled_eV": -8.68, "lowest_empty_eV": 0.854}, "etchant_with_its_waters": {"molecules": "HO₂⁻ + 3 H₂O", "highest_filled_eV": -8.871, "imaginary_modes_counted_as_real_per_cm": ["54i"]}}, "mechanism": "oxidation in several steps", "lowest_path_found": [{"point": "the reactants' complex", "molecules": "Ge₁₀H₁₅O₂⁻ + H₂O₂ + 3 H₂O", "free_energy_at_25_C_kJ_per_mol": {"ωB97M-V": 19.7, "PBE0-D3(BJ)": 10.9, "r²SCAN-D4": 7.7, "LC-ωPBE-D3(BJ)": 20.1, "ωB97M-V in C-PCM": 15.5}, "energy_without_thermal_terms_by_ωB97M-V_kJ_per_mol": -59.4, "centre": "Ge2", "centre's_charge": 0.95, "centre's_neighbours": [{"atoms": "Ge2–Ge11", "group": "GeH(Ge)(Ge), which leaves", "length_ang": 2.455, "bond_order": 0.9, "charge": -0.02}, {"atoms": "Ge2–O1", "group": "O", "length_ang": 1.768, "bond_order": 0.91, "charge": -0.94, "hydrogen_bonds_accepted": 3, "angle_from_the_leaving_atom": 114}, {"atoms": "Ge2–O3", "group": "OH", "length_ang": 1.874, "bond_order": 0.65, "charge": -0.85, "hydrogen_bonds_accepted": 1, "angle_from_the_leaving_atom": 107}, {"atoms": "Ge2–Ge4", "group": "GeH(Ge)(Ge)", "length_ang": 2.455, "bond_order": 0.9, "charge": -0.01, "angle_from_the_leaving_atom": 112}]}, {"point": "saddle 1", "what": "Between the two ends of its descents, Ge2–O14 forms.", "unstable_mode_per_cm": "71i", "that_mode_mostly_changes": ["Ge2–O14"], "free_energy_at_25_C_kJ_per_mol": {"ωB97M-V": 45.5, "PBE0-D3(BJ)": 52.9, "r²SCAN-D4": 41.7, "LC-ωPBE-D3(BJ)": 54.1, "ωB97M-V in C-PCM": 40.6}, "energy_without_thermal_terms_by_ωB97M-V_kJ_per_mol": -40.5, "centre": "Ge2", "centre's_charge": 0.91, "centre's_neighbours": [{"atoms": "Ge2–Ge11", "group": "GeH(Ge)(Ge), which leaves", "length_ang": 2.446, "bond_order": 0.93, "charge": 0.03}, {"atoms": "Ge2–O1", "group": "OH", "length_ang": 1.877, "bond_order": 0.66, "charge": -0.86, "hydrogen_bonds_accepted": 1, "angle_from_the_leaving_atom": 98}, {"atoms": "Ge2–O3", "group": "OH", "length_ang": 1.83, "bond_order": 0.75, "charge": -0.84, "hydrogen_bonds_accepted": 1, "angle_from_the_leaving_atom": 123}, {"atoms": "Ge2–Ge4", "group": "GeH(Ge)(Ge)", "length_ang": 2.443, "bond_order": 0.94, "charge": 0.03, "angle_from_the_leaving_atom": 116}, {"atoms": "Ge2–O14", "group": "O(O)", "length_ang": 2.922, "bond_order": 0.08, "charge": -0.64, "hydrogen_bonds_accepted": 1, "angle_from_the_leaving_atom": 80}]}, {"point": "intermediate 1", "what": "an adduct", "molecules": "Ge₁₀H₁₇O₄⁻ + 3 H₂O", "free_energy_at_25_C_kJ_per_mol": {"ωB97M-V": 24.0, "PBE0-D3(BJ)": 32.8, "r²SCAN-D4": 19.3, "LC-ωPBE-D3(BJ)": 35.4, "ωB97M-V in C-PCM": 7.0}, "energy_without_thermal_terms_by_ωB97M-V_kJ_per_mol": -65.5, "centre": "Ge2", "centre's_charge": 0.95, "centre's_neighbours": [{"atoms": "Ge2–Ge11", "group": "GeH(Ge)(Ge), which leaves", "length_ang": 2.464, "bond_order": 0.89, "charge": 0.0}, {"atoms": "Ge2–O1", "group": "OH", "length_ang": 1.862, "bond_order": 0.68, "charge": -0.85, "hydrogen_bonds_accepted": 1, "angle_from_the_leaving_atom": 130}, {"atoms": "Ge2–O3", "group": "OH", "length_ang": 1.943, "bond_order": 0.55, "charge": -0.89, "hydrogen_bonds_accepted": 1, "angle_from_the_leaving_atom": 92}, {"atoms": "Ge2–Ge4", "group": "GeH(Ge)(Ge)", "length_ang": 2.449, "bond_order": 0.91, "charge": 0.0, "angle_from_the_leaving_atom": 114}, {"atoms": "Ge2–O13", "group": "O(O)", "length_ang": 2.123, "bond_order": 0.38, "charge": -0.54, "hydrogen_bonds_accepted": 1, "angle_from_the_leaving_atom": 84}]}, {"point": "saddle 2", "what": "Between the two ends of its descents, Ge11–O13 forms, Ge2–Ge11 breaks, O13–O14 breaks and H18 moves from O1 to O14.", "unstable_mode_per_cm": "493i", "that_mode_mostly_changes": ["O13–O14", "Ge11–O13"], "free_energy_at_25_C_kJ_per_mol": {"ωB97M-V": 80.8, "PBE0-D3(BJ)": 67.1, "r²SCAN-D4": 32.5, "LC-ωPBE-D3(BJ)": 109.4, "ωB97M-V in C-PCM": 69.4}, "energy_without_thermal_terms_by_ωB97M-V_kJ_per_mol": 3.6, "centre": "Ge2", "centre's_charge": 1.1, "centre's_neighbours": [{"atoms": "Ge2–Ge11", "group": "GeH(Ge)(Ge)(O), which leaves", "length_ang": 2.622, "bond_order": 0.62, "charge": 0.02}, {"atoms": "Ge2–O1", "group": "OH", "length_ang": 1.867, "bond_order": 0.64, "charge": -0.87, "hydrogen_bonds_accepted": 1, "angle_from_the_leaving_atom": 142}, {"atoms": "Ge2–O3", "group": "OH", "length_ang": 1.892, "bond_order": 0.61, "charge": -0.85, "hydrogen_bonds_accepted": 1, "angle_from_the_leaving_atom": 95}, {"atoms": "Ge2–Ge4", "group": "GeH(Ge)(Ge)", "length_ang": 2.449, "bond_order": 0.89, "charge": -0.03, "angle_from_the_leaving_atom": 107}, {"atoms": "Ge2–O13", "group": "O(Ge)(O)", "length_ang": 1.898, "bond_order": 0.59, "charge": -0.55, "hydrogen_bonds_accepted": 0, "angle_from_the_leaving_atom": 64}], "other_changing_bonds": [{"atoms": "Ge11–O13", "length_ang": 2.48, "bond_order": 0.22}, {"atoms": "O13–O14", "length_ang": 1.697, "bond_order": 0.73}]}, {"point": "the products' complex", "molecules": "Ge₁₀H₁₅O₃⁻ + 4 H₂O", "free_energy_at_25_C_kJ_per_mol": {"ωB97M-V": -342.7, "PBE0-D3(BJ)": -330.2, "r²SCAN-D4": -345.7, "LC-ωPBE-D3(BJ)": -339.2, "ωB97M-V in C-PCM": -335.0}, "energy_without_thermal_terms_by_ωB97M-V_kJ_per_mol": -424.2, "centre": "Ge2", "centre's_charge": 1.32, "centre's_neighbours": [{"atoms": "Ge2–Ge11", "group": "GeH(Ge)(Ge)(O), which leaves", "length_ang": 3.342, "bond_order": 0, "charge": 0.58}, {"atoms": "Ge2–O1", "group": "O", "length_ang": 1.745, "bond_order": 0.94, "charge": -0.98, "hydrogen_bonds_accepted": 3}, {"atoms": "Ge2–O3", "group": "OH", "length_ang": 1.832, "bond_order": 0.7, "charge": -0.89, "hydrogen_bonds_accepted": 0}, {"atoms": "Ge2–Ge4", "group": "GeH(Ge)(Ge)", "length_ang": 2.44, "bond_order": 0.88, "charge": -0.04}, {"atoms": "Ge2–O13", "group": "O(Ge)", "length_ang": 1.819, "bond_order": 0.7, "charge": -0.91, "hydrogen_bonds_accepted": 1}]}], "barrier": {"at_25_C_kJ_per_mol": {"ωB97M-V": 80.8, "PBE0-D3(BJ)": 67.1, "r²SCAN-D4": 41.7, "LC-ωPBE-D3(BJ)": 109.4, "ωB97M-V in C-PCM": 69.4}, "range_over_the_methods_kJ_per_mol": 67.7, "that_range_as_percent_of_ωB97M-V's_barrier": 84, "by_ωB97M-V_it_runs": "from the separate reactants to saddle 2", "its_parts_by_ωB97M-V_kJ_per_mol": {"energy_in_a_vacuum": -100.4, "the_continuum": 104.0, "zero_point_energy": 11.3, "thermal_enthalpy": -4.2, "minus_T_times_entropy": 70.1}, "the_same_rise_by_the_structures'_B3LYP-D4_kJ_per_mol": 72.5}, "rates": [{"celsius": 25, "barrier_by_ωB97M-V_kJ_per_mol": 80.8, "log10_of_the_rate_per_second_with_1_mol_per_L_of_etchant": {"ωB97M-V": -1.4, "PBE0-D3(BJ)": 1.0, "r²SCAN-D4": 5.5, "LC-ωPBE-D3(BJ)": -6.4, "ωB97M-V in C-PCM": 0.6}, "log10_of_the_dilute_rate_constant_from_the_separate_reactants_by_ωB97M-V_L_per_mol_s": -1.4}, {"celsius": 80, "barrier_by_ωB97M-V_kJ_per_mol": 93.4, "log10_of_the_rate_per_second_with_1_mol_per_L_of_etchant": {"ωB97M-V": -0.9, "PBE0-D3(BJ)": 1.1, "r²SCAN-D4": 4.7, "LC-ωPBE-D3(BJ)": -5.2, "ωB97M-V in C-PCM": 0.7}}], "net_reaction": {"about": "That bond's reaction with the neutral reagent, between separate molecules in the continuum with no explicit water, each at 1 mol/L but for water, which is pure. The path's own products may differ from these, as by taking up water. Against eight measured equilibria, ωB97M-V's net reactions are 28 kJ/mol (109%) too favourable for the four in which HF replaces a borate's OH, and 6 (47%) off on average for the rest.", "smiles": "OO + [OH][Ge]1([OH])[GeH]2[GeH2][GeH]3[GeH2][GeH]([GeH2]2)[GeH2][GeH]1[GeH2]3 >> O + [OH][Ge]1([OH])[O][GeH]2[GeH2][GeH]3[GeH2][GeH]([GeH2]2)[GeH2][GeH]1[GeH2]3", "free_energy_at_25_C_kJ_per_mol": {"ωB97M-V": -360.9, "PBE0-D3(BJ)": -345.5, "r²SCAN-D4": -358.6, "LC-ωPBE-D3(BJ)": -358.0, "ωB97M-V in C-PCM": -350.6}, "energy_without_thermal_terms_by_ωB97M-V_kJ_per_mol": -377.6}, "starts_in_the_search": 8052, "series": ["M(OH)₂–M′ in a ten-atom cage, as on a (100) face, in which what changes is the elements", "Ge(OH)₂–Ge on an edge of a ten-atom cage cut from germanium and capped with H, as on a (100) face with each etchant"], "structures_ang": {"the separate cluster": ["O 0.744 -0.581 3.675", "Ge 0.853 0.469 2.171", "O 1.845 1.927 2.690", "Ge 2.193 -0.751 0.541", "Ge 2.429 0.721 -1.391", "Ge 0.223 1.347 -2.233", "Ge -1.005 -0.670 -2.850", "Ge -1.283 -2.104 -0.893", "Ge 0.916 -2.745 -0.048", "Ge -2.550 -0.899 0.813", "Ge -1.373 1.151 1.421", "Ge -1.037 2.571 -0.536", "H 0.051 -0.264 4.275", "H 1.291 2.597 3.122", "H 3.566 -1.108 1.164", "H 3.226 -0.008 -2.500", "H 3.242 1.978 -0.998", "H 0.399 2.252 -3.482", "H -0.246 -1.434 -3.964", "H -2.391 -0.291 -3.429", "H -2.064 -3.385 -1.290", "H 0.780 -3.665 1.190", "H 1.682 -3.548 -1.129", "H -2.745 -1.781 2.070", "H -3.961 -0.553 0.277", "H -2.090 1.910 2.567", "H -0.287 3.861 -0.125", "H -2.409 3.004 -1.109"], "the reactants' complex": ["O 1.382 0.876 2.026", "Ge 1.155 0.193 0.412", "O 2.869 -0.479 0.059", "Ge 0.644 1.892 -1.286", "Ge -1.644 2.663 -0.923", "Ge -3.194 0.780 -1.038", "Ge -3.019 -0.257 -3.242", "Ge -0.740 -1.051 -3.608", "Ge 0.803 0.837 -3.483", "Ge -0.173 -2.700 -1.900", "Ge -0.387 -1.715 0.324", "Ge -2.654 -0.882 0.667", "O 3.707 0.350 2.943", "O 3.845 -1.016 2.479", "O 1.835 -2.313 3.979", "O 0.752 3.434 2.226", "O -0.101 -0.293 3.829", "H 2.755 0.596 2.621", "H 2.855 -1.147 -0.645", "H 1.642 3.075 -1.175", "H -2.025 3.718 -1.991", "H -1.765 3.368 0.454", "H -4.642 1.294 -0.816", "H -4.017 -1.437 -3.353", "H -3.410 0.763 -4.341", "H -0.637 -1.708 -5.012", "H 2.254 0.357 -3.736", "H 0.471 1.863 -4.595", "H -1.091 -3.940 -2.035", "H 1.281 -3.197 -2.108", "H -0.014 -2.757 1.409", "H -2.780 -0.262 2.083", "H -3.671 -2.049 0.602", "H 3.585 -0.943 1.514", "H 2.538 -1.903 3.430", "H 1.100 -1.658 3.951", "H 0.990 2.460 2.135", "H -0.010 3.549 1.639", "H 0.439 0.182 3.115", "H -0.926 -0.544 3.386"], "saddle 1": ["O 0.770 -1.220 2.418", "Ge 0.988 -0.784 0.604", "O 2.168 -2.103 0.138", "Ge 2.069 1.406 0.615", "Ge 1.612 2.657 -1.427", "Ge -0.795 2.717 -1.832", "Ge -1.848 3.853 0.057", "Ge -1.450 2.576 2.102", "Ge 0.964 2.527 2.488", "Ge -2.437 0.353 1.845", "Ge -1.375 -0.817 -0.028", "Ge -1.813 0.507 -2.028", "O 2.618 -1.201 -2.368", "O 1.216 -0.762 -2.308", "O 0.005 -2.936 -2.661", "O 0.573 -4.283 -0.446", "O -0.284 -3.801 2.229", "H 1.617 -1.200 2.889", "H 1.688 -2.950 -0.021", "H 3.589 1.244 0.874", "H 2.105 4.112 -1.217", "H 2.397 2.092 -2.632", "H -1.069 3.517 -3.134", "H -3.370 4.001 -0.194", "H -1.279 5.286 0.206", "H -2.133 3.296 3.298", "H 1.478 3.983 2.619", "H 1.300 1.812 3.820", "H -3.953 0.523 1.570", "H -2.311 -0.456 3.158", "H -1.914 -2.260 -0.158", "H -3.350 0.704 -2.118", "H -1.391 -0.215 -3.326", "H 0.492 -2.005 -2.518", "H 2.706 -1.615 -1.476", "H -0.937 -2.716 -2.715", "H 1.006 -5.111 -0.700", "H 0.306 -3.834 -1.304", "H -0.039 -3.999 1.302", "H 0.084 -2.900 2.381"], "intermediate 1": ["O -2.088 -2.389 0.626", "Ge -0.894 -1.100 0.007", "O -1.967 -0.960 -1.607", "Ge 1.182 -1.991 -0.937", "Ge 3.030 -1.326 0.512", "Ge 3.074 1.107 0.738", "Ge 3.371 2.075 -1.485", "Ge 1.478 1.472 -2.906", "Ge 1.461 -0.961 -3.133", "Ge -0.577 2.329 -1.896", "Ge -0.899 1.344 0.317", "Ge 1.011 2.019 1.679", "O -0.157 -1.115 1.998", "O -0.077 -2.461 2.556", "O -4.320 0.190 -0.798", "O -4.040 -0.882 1.845", "O -1.998 0.042 3.558", "H -1.662 -2.803 1.400", "H -2.151 -1.842 -1.966", "H 1.130 -3.537 -1.079", "H 2.900 -2.005 1.900", "H 4.385 -1.798 -0.076", "H 4.276 1.513 1.636", "H 3.495 3.617 -1.381", "H 4.692 1.569 -2.121", "H 1.665 2.114 -4.309", "H 0.330 -1.412 -4.092", "H 2.794 -1.411 -3.785", "H -1.788 2.055 -2.820", "H -0.454 3.872 -1.781", "H -2.212 1.873 0.947", "H 1.137 3.567 1.671", "H 0.845 1.607 3.161", "H 0.795 -2.770 2.248", "H -3.486 -0.216 -1.148", "H -4.303 -0.054 0.151", "H -3.445 -0.436 2.488", "H -3.423 -1.511 1.395", "H -1.825 0.993 3.495", "H -1.287 -0.377 2.992"], "saddle 2": ["O 2.207 0.917 -2.388", "Ge 0.689 0.620 -1.343", "O 0.089 2.328 -1.894", "Ge 1.415 0.661 0.996", "Ge -0.072 2.029 2.359", "Ge -2.335 1.126 2.259", "Ge -2.279 -1.109 3.241", "Ge -0.881 -2.566 1.867", "Ge 1.385 -1.661 1.756", "Ge -1.925 -2.674 -0.337", "Ge -1.684 -0.495 -1.399", "Ge -3.073 1.046 -0.067", "O 0.640 -1.189 -1.916", "O 2.124 -1.942 -2.254", "O 0.860 -4.116 -3.310", "O 3.806 2.952 -1.477", "O 1.469 4.287 -0.603", "H 2.606 0.036 -2.516", "H -0.834 2.483 -1.640", "H 2.863 1.212 1.074", "H 0.431 2.042 3.825", "H -0.046 3.500 1.873", "H -3.289 2.036 3.079", "H -3.711 -1.695 3.336", "H -1.736 -1.027 4.690", "H -0.822 -3.981 2.506", "H 2.254 -2.526 0.806", "H 2.042 -1.765 3.157", "H -1.278 -3.790 -1.196", "H -3.413 -3.075 -0.150", "H -2.286 -0.532 -2.833", "H -4.566 0.628 -0.131", "H -2.996 2.481 -0.659", "H 2.364 -2.170 -1.339", "H 0.038 -4.159 -2.798", "H 1.340 -3.338 -2.927", "H 3.303 2.173 -1.819", "H 3.097 3.512 -1.097", "H 1.268 4.153 0.336", "H 0.936 3.589 -1.068"], "the products' complex": ["O 2.172 0.154 -2.383", "Ge 0.844 0.705 -1.394", "O 0.221 2.213 -2.226", "Ge 1.383 1.085 0.955", "Ge 0.059 2.955 1.779", "Ge -2.285 2.297 1.856", "Ge -2.497 0.466 3.454", "Ge -1.296 -1.496 2.638", "Ge 1.051 -0.967 2.232", "Ge -2.430 -2.259 0.619", "Ge -2.242 -0.547 -1.111", "Ge -3.077 1.627 -0.353", "O -0.478 -0.528 -1.595", "O 1.520 -1.613 -4.276", "O 0.664 -3.046 -1.783", "O 3.207 -1.973 -1.170", "O 4.371 1.537 -1.830", "H 1.764 -0.899 -3.616", "H -0.417 2.692 -1.674", "H 2.891 1.450 0.969", "H 0.541 3.358 3.194", "H 0.270 4.179 0.855", "H -3.142 3.504 2.324", "H -3.988 0.107 3.671", "H -1.937 0.916 4.826", "H -1.354 -2.620 3.708", "H 1.746 -2.144 1.504", "H 1.769 -0.803 3.595", "H -1.864 -3.607 0.116", "H -3.930 -2.477 0.934", "H -2.954 -0.958 -2.428", "H -4.620 1.486 -0.316", "H -2.756 2.726 -1.397", "H 1.169 -2.312 -3.696", "H 1.582 -2.817 -1.521", "H 0.191 -2.185 -1.693", "H 2.857 -1.141 -1.618", "H 3.157 -1.777 -0.222", "H 4.300 1.691 -0.876", "H 3.537 1.022 -2.052"]}, "run_times": ["search by a learned potential (OrbMol-v2) plus a model of solvation (40 atoms): 814 s on 32 vCPUs (Intel Xeon).", "convergence of saddles, with the descents to their ends, by B3LYP-D4 in C-PCM water, in PySCF, 3 runs (40 atoms): 5,711 to 12,172 s each on 32 vCPUs (AMD EPYC).", "relaxation of the lowest candidates by B3LYP-D4 in C-PCM water, in PySCF, 5 runs (28 to 40 atoms): 1,529 to 3,981 s each on 32 vCPUs (AMD EPYC, Intel Xeon).", "vibrations by B3LYP-D4 in C-PCM water, in PySCF, 24 runs (28 to 40 atoms): 1,935 to 4,075 s each on 32 vCPUs (AMD EPYC).", "def2-TZVPD single points in PySCF, in four functionals in SMD water, and in ωB97M-V also in C-PCM and a vacuum, 7 runs (40 atoms): 1,292 to 2,000 s each on 32 vCPUs (AMD EPYC, Intel Xeon).", "search by a learned potential (OrbMol-v2) plus a model of solvation, 3 runs (12 to 29 atoms): 329 to 553 s each on 16 vCPUs (AMD EPYC).", "relaxation of the lowest candidates by B3LYP-D4 in C-PCM water, in PySCF, 3 runs (3 to 12 atoms): 17 to 139 s each on 4 vCPUs (AMD EPYC).", "vibrations by B3LYP-D4 in C-PCM water, in PySCF, 3 runs (3 to 12 atoms): 7 to 170 s each on 4 vCPUs (AMD EPYC).", "search by a learned potential (OrbMol-v2) plus a model of solvation, 2 runs (3 to 4 atoms): 10 to 60 s each on 4 vCPUs (AMD EPYC).", "def2-TZVPD single points in PySCF, in four functionals in SMD water, and in ωB97M-V also in C-PCM and a vacuum, 2 runs (28 to 29 atoms): 839 to 1,206 s each on 16 vCPUs (AMD EPYC, Intel Xeon).", "def2-TZVPD single points in PySCF, in four functionals in SMD water, and in ωB97M-V also in C-PCM and a vacuum, 3 runs (3 to 12 atoms): 18 to 158 s each on 4 vCPUs (AMD EPYC, Intel Xeon)."]}